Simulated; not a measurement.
{"formula": "Y2Re3Al", "space_group": "P6_3/mmc", "property": "relaxed structure and formation energy", "method": {"name": "r²SCAN", "program": "dft", "known_error": "On alloys and other crystals with few anions or none in our tests, it missed measured formation enthalpies by 0.05 eV per atom and volumes by 1.5% on average. Its competing phases and elements may have used any of our builds. Put on one zero, their energies agreed within 0.13 meV per atom in nine of ten, but about one magnetic run in fifty ended in another state."}, "notes": ["A learned potential took the relaxation's first steps, and DFT finished it. No distortion of lower symmetry was looked for, except any that an order of spins or orbitals brings, so the crystal may be unstable against one.", "The values with spin–orbit coupling rest on a further run, with no atom moved. All the others leave it out.", "The hull is built from a list of measured and predicted phases of these elements, in the same method. Most of those were relaxed by a learned potential and then loosely by DFT, which in a few left the potential's cell as it was.", "In our tests the cohesive energies of 22 transition metals missed by 0.4 eV per atom on average, and a compound carries its elements' errors in proportion.", "The states at the Fermi level are averaged over about 0.1 eV.", "The formation energy is relative to hcp Y (ferromagnetic in r²SCAN, unlike the real metal; the moments lower that metal by about 40 meV per Y atom), hcp Re and fcc Al."], "values": {"formation_energy_eV_per_atom": -0.333, "energy_above_hull_meV_per_atom": 0, "cohesive_energy_eV_per_atom": 6.08, "band_gap_eV": 0.0, "states_at_fermi_level_per_eV_per_atom": 0.59, "unenhanced_sommerfeld_coefficient_mJ_per_K2_per_mol_of_atoms": 1.38, "density_g_per_cm3": 11.36, "volume_Å3_per_atom": 18.6, "magnetic_order": "none", "formation_energy_with_spin_orbit_eV_per_atom": -0.328, "band_gap_with_spin_orbit_eV": 0.0, "states_at_fermi_level_with_spin_orbit_per_eV_per_atom": 0.6, "dimensions_of_bonding": 3, "is_polar": false, "nearest_neighbours_Å": {"Re–Re": 2.61, "Re–Al": 2.76, "Y–Re": 3.14}, "neighbours": {"Y": "9 Re (6 at 3.14 and 3 at 3.24 Å), 3 Al at 3.14 Å and 4 Y at 3.31 Å", "Re": "4 Re (2 at 2.61 and 2 at 2.73 Å), 2 Al at 2.76 Å and 6 Y (4 at 3.14 and 2 at 3.24 Å) [icosahedron]", "Al": "6 Re at 2.76 Å and 6 Y at 3.14 Å [icosahedron]"}, "lowest_mixture_of_other_formulas": [{"formula": "YRe2", "space_group": "P6_3/mmc", "share_of_atoms": 0.667, "formation_energy_eV_per_atom": -0.228, "structure_is_from": "the Materials Project"}, {"formula": "Y2ReAl3", "space_group": "P6_3/mmc", "share_of_atoms": 0.333, "formation_energy_eV_per_atom": -0.507, "structure_is_from": "Alexandria"}], "energy_above_that_mixture_meV_per_atom": -12}, "structure": {"cell": {"a": 5.34, "c": 9.042}, "sites": [["Y", "4f", "1/3", "2/3", 0.067], ["Re", "6h", 0.8297, 0.6594, 0.25], ["Al", "2a", 0, 0, 0]], "relaxed_in": "r²SCAN", "before_relaxation": {"source": "a calculated one, made by putting other elements into a structure from the Materials Project or the Crystallography Open Database and relaxing it with the learned potential PET-OMat", "space_group": "P6_3/mmc", "cell": {"a": 5.368, "c": 9.053}, "sites": [["Y", "4f", "1/3", "2/3", 0.0691], ["Re", "6h", 0.8298, 0.6596, 0.25], ["Al", "2a", 0, 0, 0]]}}, "notes_on_the_results": {"notes": ["Another structure of this formula, one from Alexandria in space group R-3m, is level with the crystal, and has nearly the same volume.", "The relaxed crystal is itself among the listed phases, one built by analogy with a form of Lu₂Re₃Al.", "No lower state came from starting with parallel or opposed spins."]}, "run_times": {"relaxation_and_ground_state": ["The learned potential PET-MAD, first guess at the structure, which DFT may not use (12 atoms): 10 s on 4 vCPUs (Intel Xeon).", "r²SCAN single point, 10 runs (12 atoms): from 12 s (196 k-points, light settings) to 38 s (196 k-points, spin-polarised, light settings) on 4 vCPUs (Intel Xeon), summing to 4.0 min.", "r²SCAN single point, 2 runs (24 atoms, 96 k-points, spin-polarised, light settings): 29 to 37 s each on 16 vCPUs (Intel Xeon).", "r²SCAN relaxation (12 atoms, 196 k-points, 6 steps): 10 s on 16 vCPUs (Intel Xeon).", "r²SCAN single point with band energies (12 atoms, 320 k-points, bands at 95 k-points): 12 s on 16 vCPUs (AMD EPYC).", "r²SCAN single point with density of states (12 atoms, 144 k-points, 1,152-point k-mesh for the density of states): 12 s on 16 vCPUs (Intel Xeon).", "r²SCAN+SOC single point with density of states (12 atoms, 144 k-points, 1,152-point k-mesh for the density of states): 23 s on 16 vCPUs (Intel Xeon).", "Together these used 50 vCPU-minutes."]}}